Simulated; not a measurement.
{"formula": "Cs2TaBr5Cl", "space_group": "I4mm", "property": "band gap", "method": {"name": "HSE06, without phonons or spin–orbit coupling", "program": "dft", "known_error": "In our one test on a magnet of a 4d or 5d metal HSE06's gap was about 2 eV wider than the measured one, and in 44 magnetic insulators of 3d metals it missed by 0.7 eV on average."}, "notes": ["Whether the gap is direct is judged in the zone of the magnetic cell, which is twice as large as the crystal's primitive cell and folds its bands.", "Spin–orbit coupling, which is left out, may change this gap.", "An atomic sphere holds only a third to three quarters of a 4d or 5d ion's spin.", "The remaining notes are on the crystal's structure and ground state.", "The magnetic orders were compared without spin–orbit coupling, which is strong on Ta, and can change which is lowest.", "r²SCAN+rVV10 can choose the wrong magnetic order, or give one to a crystal that really has none."], "values": {"band_gap_eV": 1.34, "gap_type": "direct", "least_direct_gap_eV": 1.34, "band_gap_with_spin_orbit_eV": null, "sizes_of_the_largest_moments_within_atomic_spheres_μB": {"Ta": 0.54}}, "structure": {"cell": {"a": 7.675, "c": 10.23}, "sites": [["Cs", "4b", 0, 0.5, 0], ["Ta", "2a", 0, 0, 0.2481], ["Br", "2a", 0, 0, 0.4966], ["Br", "8c", 0.2392, 0.2392, 0.25], ["Cl", "2a", 0, 0, 0.0167]], "relaxed_in": "r²SCAN+rVV10", "starting_structure": "a calculated one from the Alexandria database"}, "ground_state": {"method": "r²SCAN+rVV10", "program": "dft", "energy_above_hull_meV_per_atom": 0, "band_gap_eV": 0.43, "band_gap_with_spin_orbit_eV": 0.4, "magnetic_order": "antiferromagnetic"}, "notes_on_the_results": {"notes": ["HSE06 with spin–orbit coupling isn't set up here for magnets. The change that the coupling makes in r²SCAN+rVV10 would leave a gap of 1.31 eV, but what it does to this partly filled shell there needn't hold in HSE06."]}, "run_times": {"this_property": ["HSE06 single point with band energies (18 atoms, 16 k-points, bands at 3 k-points, spin-polarised): 48 s on 32 vCPUs (AMD EPYC)."]}}